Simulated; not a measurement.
{"formula": "Al2Sn2S5", "space_group": "Pna2_1", "property": "Pockels effect", "method": {"name": "r²SCAN perturbation theory for χ⁽²⁾, the Raman tensors, the Born charges and the vibrations at Γ, in a clamped cell at 0 K and at low optical frequency", "program": "The DFT code, with our own scripts for combining those by Veithen, Gonze and Ghosez's formula", "known_error": "In our tests on ten bulk crystals with gaps over 1.5 eV in r²SCAN, a main entry was typically 16% from the measured one and 0.6 to 1.3 times it, but three or four times off against films of AlN and GaN, and other entries were rougher."}, "notes": ["r is in Voigt's notation, with x, y and z along a, b and c. Symmetry gives the entries that aren't listed, and all change sign in the inverted crystal.", "Each largest value is over all polarisations of the light and directions of the field. The field's sense, which isn't given, is the one that makes r positive, and its parts' signs follow that.", "A field E changes the refractive index n by −n³rE/2.", "Where a cation has a lone pair, as Pb, Bi and Sn can, r²SCAN can greatly overstate the polar distortion, as it did in PbTiO₃ and Sn₂P₂S₆.", "The values leave out spin–orbit coupling.", "The remaining notes are on the crystal's structure and ground state.", "The gap in r²SCAN is typically 20 to 30% too narrow, by our tests."], "structure": {"cell": {"a": 12.573, "b": 6.327, "c": 10.958}, "sites": [["Al", "4a", 0.1815, 0.1502, 0], ["Al", "4a", 0.2321, 0.6463, 0.1668], ["Sn", "4a", 0.0157, 0.4496, 0.5245], ["Sn", "4a", 0.039, 0.0475, 0.298], ["S", "4a", 0.0084, 0.1409, 0.0586], ["S", "4a", 0.0634, 0.6456, 0.2419], ["S", "4a", 0.172, 0.986, 0.8151], ["S", "4a", 0.2133, 0.4847, 0.6381], ["S", "4a", 0.2269, 0.4893, 0.9837]], "relaxed_in": "r²SCAN", "starting_structure": "a guess, made by putting other elements into another crystal's structure, and relaxing or resizing it with learned potentials"}, "values": {"largest_r_pm_per_V": 11.9, "largest_n3r_pm_per_V": 235, "largest_n3r_over_the_permittivity_along_the_field_pm_per_V": 10.7, "of_the_largest_r": {"light_polarised": "along c", "field": "along c", "electrons_part_pm_per_V": 1.72, "ions_part_pm_per_V": 10.2, "clamped_permittivity_along_the_field": 22.0, "vibrations_that_give_most": [{"frequency_cm-1": 56, "part_pm_per_V": 8.14, "kinetic_energy": "78% on Sn and 18% on S"}, {"frequency_cm-1": 102, "part_pm_per_V": 2.32, "kinetic_energy": "46% on S, 38% on Sn and 16% on Al"}]}, "r_pm_per_V": {"r33": -11.9, "r23": -4.17, "r42": -1.13, "r51": -0.75, "r13": 0.52}, "electrons_parts_pm_per_V": {"r33": -1.72, "r23": -1.09, "r42": -0.99, "r51": 0.08, "r13": 0.09}, "ions_parts_pm_per_V": {"r33": -10.2, "r23": -3.09, "r42": -0.14, "r51": -0.83, "r13": 0.44}, "refractive_indices_for_light_polarised": {"along a": 2.548, "along b": 2.574, "along c": 2.702}}, "ground_state": {"method": "r²SCAN", "program": "dft", "energy_above_hull_meV_per_atom": 0, "magnetic_order": "none"}, "notes_on_the_results": {"notes": ["The electrons' response keeps r²SCAN's own gap, which is about 2.1 eV on its k-mesh, though a mesh can miss the band edges. The cell is clamped, as above its acoustic resonances, so the part that a piezoelectric strain adds is left out.", "The product n³r is largest for about the same light and field as r.", "The ratio of n³r to the clamped permittivity along the field is largest for about the same light and field as r."]}, "run_times": {"this_property": ["r²SCAN DFPT Raman tensors and χ⁽²⁾ with their ground state (36 atoms, 24 k-points, 72-point k-mesh for the density and further k-points of its own for the field's response): 25 min on 16 vCPUs (Intel Xeon).", "r²SCAN DFPT Γ-point phonons, permittivity and Born charges with their ground state (36 atoms, 24 k-points, further k-points of its own for the field's response): 9.5 min on 16 vCPUs (Intel Xeon).", "Together these used 9.3 vCPU-hours."]}}